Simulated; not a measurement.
{"formula": "PdSn2", "space_group": "I4_1/acd", "property": "relaxed structure and ground state", "method": {"name": "PBE0", "program": "dft", "in_general": "The crystal is relaxed with density functional theory in a plane-wave PAW code, using PBE0, a hybrid functional with a quarter of exact exchange, with spin. DFT starts from a learned potential's guess (PET-MAD or PET-OMat) where that lies near the starting structure, and from the starting structure too where the guess goes far. A few collinear magnetic orders are tried wherever a moment survives, and the relaxation keeps the starting symmetry unless such an order lowers it. All this is at 0 K, for perfectly ordered crystals, without zero-point energy, spin–orbit coupling, a Hubbard U or long-range dispersion forces. Here r²SCAN relaxes each crystal first and searches its magnetic orders. PBE0 then relaxes it again on a coarser k-mesh, and its energy is corrected to the usual mesh by the change that r²SCAN shows between the two. In HSE06, where we tested it, that leaves an error of about 2 meV per atom in an insulator, and up to 20 in a metal. Where both functionals give a crystal no moments and a gap of over 0.15 eV, and r²SCAN shows that the coarser mesh displaces its structure, that is corrected in the same way."}, "notes": ["PBE0 began from r²SCAN's result, and ran on a coarser k-mesh. Its energy is corrected to the usual mesh by the change that r²SCAN shows between the two, which in a metal leaves it uncertain by 5 to 20 meV per atom."], "structure": {"origin_choice": 2, "cell": {"a": 6.546, "c": 24.266}, "sites": [["Pd", "16d", 0, 0.25, 0.3165], ["Sn", "16e", 0.2474, 0, 0.25], ["Sn", "16f", 0.1585, 0.4085, 0.125]], "relaxed_in": "PBE0", "starting_structure": "a measured one from the Crystallography Open Database", "before_relaxation": {"space_group": "I4_1/acd", "origin_choice": 2, "cell": {"a": 6.491, "c": 24.353}, "sites": [["Pd", "16d", 0, 0.25, 0.3167], ["Sn", "16e", 0.2474, 0, 0.25], ["Sn", "16f", 0.1578, 0.4078, 0.125]]}}, "values": {"volume_Å3_per_atom": 21.66, "density_g_per_cm3": 8.79, "formation_energy_eV_per_atom": -0.435, "band_gap_eV": 0.0, "magnetic_order": "none"}, "measured": ["Measured at an unlisted temperature: a = 6.491 Å and c = 24.353 Å (Solid State Sciences 6, 147, 2004; COD 1536200). The relaxed volume is 1.3% larger. In the measured cell, the relaxed fractional coordinates put every atom within 0.01 Å of its measured place."], "notes_on_the_results": {"notes": ["Relaxed PdSn₂: space group I4_1/acd, 24 atoms in the primitive cell, 21.66 Å³ per atom, 8.79 g/cm³", "Neighbours: Pd has 8 Sn (2 at 2.81, 2 at 2.83 and 4 at 2.84 Å) and 1 Pd at 2.84 Å. Sn1 has 4 Pd (2 at 2.81 and 2 at 2.83 Å) and 6 Sn (2 at 3.15 and 4 at 3.27 Å). Sn2 has 4 Pd at 2.84 Å and 3 Sn (1 at 2.94 and 2 at 3.15 Å).", "Formation energy: −0.435 eV per atom, from fcc Pd (space group Fm-3m, ferromagnetic in the lowest state that our search found in PBE0, unlike the real metal) and grey Sn (space group Fd-3m).", "Magnetism: no moments. No lower state with moments came from a search in r²SCAN, or from a start with high spins in PBE0.", "r²SCAN had relaxed the crystal to 21.83 Å³ per atom.", "Band gap (PBE0): none, so it is a metal."]}, "run_times": {"this_calculation": ["The learned potential PET-MAD, first guess at the structure, which DFT may not use (24 atoms): 11 s on 4 vCPUs (AMD EPYC).", "r²SCAN single point, 3 runs (24 atoms): from 26 s (64 k-points, light settings) to 42 s (25 k-points) on 4 vCPUs (Intel Xeon), summing to 1.7 min.", "r²SCAN single point, 4 runs (24 atoms): from 12 s (64 k-points, spin-polarised, light settings) to 21 s (243 k-points) on 16 vCPUs, summing to 60 s.", "r²SCAN relaxation (24 atoms, 72 k-points, 4 steps): 12 s on 16 vCPUs (AMD EPYC).", "PBE0 single point, 3 runs (24 atoms, 25 k-points): from 2.4 min to 17 min (spin-polarised) on 32 vCPUs, summing to 29 min.", "PBE0 relaxation (24 atoms, 25 k-points, 5 steps): 7.6 min on 32 vCPUs (AMD EPYC).", "Together these used 20 vCPU-hours."]}}